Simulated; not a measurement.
{"formula": "InCrWO6", "space_group": "P-31c", "property": "orbital make-up of the electronic states", "method": {"name": "r²SCAN+U (U = 1 eV on Cr and 3 eV on W), with Löwdin's projections of the states", "program": "our DFT code", "known_error": "In our tests on eleven compounds of Cr to Ni, VASP's U, which acts on other orbitals than our DFT code's, gave the d states 1 to 9 points more of the valence edge, in one made the lowest empty state another band's, and moved the d states' centre up by up to 0.4 eV and the anion's p down by up to 0.6 in the five where those were compared, while another choice of orbitals often changes a share by 10 to 60% of itself."}, "notes": ["Our DFT code projects the states on free atoms' orbitals, made orthogonal by Löwdin's method, and our own script averages over energy, so counts and shares are approximate.", "A shell's centre is the mean energy of the middle 80% of its filled states, over all its element's atoms, and its marks are the means around their 10% and 90% points. Its count includes its share of the bonds, so a formally empty shell has one too.", "What a shell has below the lowest energy that is counted, as in the 2s bands of N, O and F, is left out, so its count can be short.", "Energies are from the valence-band top, and states are counted down to −12 eV, or −17 for In 5s. A shell may have gaps between its marks, so its centre is a mean and needn't be a level. Weight in a distant band can pull a mark far out, and the centre too.", "The U lowers the filled states of the shell that it acts on and raises the empty ones, so these figures depend on its size.", "The shares of the highest filled and the lowest empty state are means over any states that are degenerate with them. Those within 0.3 eV can differ, since a flatter band nearby can outweigh that state.", "The rest of the states lies in shells that aren't named, such as most elements' outer s, or in no orbital, as between the atoms. Most metals' empty p shells aren't projected on, so their neighbours' counts and shares take in part of that weight.", "These states are calculated without spin–orbit coupling, which would split In 5p and W 5d.", "The remaining notes are on the crystal's structure and ground state.", "In our tests on oxides, the gap in r²SCAN with a U missed measured ones by 0.5 eV on average, and was about as often too wide as too narrow.", "r²SCAN+U can choose the wrong magnetic order, or give one to a crystal that really has none."], "structure": {"cell": {"a": 5.061, "c": 9.218}, "sites": [["In", "2b", 0, 0, 0], ["Cr", "2c", "1/3", "2/3", 0.25], ["W", "2d", "2/3", "1/3", 0.25], ["O", "12i", 0.0097, 0.358, 0.6356]], "relaxed_in": "r²SCAN+U (U = 1 eV on Cr and 3 eV on W)", "starting_structure": "a calculated one from the Alexandria database"}, "values": {"filled_shells": {"In 5s": {"electrons_per_atom": 0.5, "centre_eV": -6.11, "lower_mark_eV": -7.2, "upper_mark_eV": -3.2}, "In 5p": {"electrons_per_atom": 0.7, "centre_eV": -4.71, "lower_mark_eV": -6.2, "upper_mark_eV": -2.2}, "Cr 3d": {"electrons_per_atom": 4.1, "centre_eV": -2.1, "lower_mark_eV": -5.3, "upper_mark_eV": -0.1}, "W 5d": {"electrons_per_atom": 2.9, "centre_eV": -5.19, "lower_mark_eV": -6.5, "upper_mark_eV": -2.9}, "O 2p": {"electrons_per_atom": 4.9, "centre_eV": -3.39, "lower_mark_eV": -5.9, "upper_mark_eV": -1.4}}, "shares_within_0.3_eV_of_the_valence_band_top_percent": {"Cr 3d": 54, "O 2p": 41, "W 5d": 1, "In 5p": 1, "the rest": 2}, "shares_within_0.3_eV_of_the_conduction_band_bottom_percent": {"W 5d": 53, "O 2p": 17, "In 5s": 16, "Cr 3d": 7, "In 5p": 2, "the rest": 5}, "shares_of_the_highest_filled_state_percent": {"Cr 3d": 52, "O 2p": 45, "In 5p": 1, "the rest": 2}, "shares_of_the_lowest_empty_state_percent": {"W 5d": 54, "In 5s": 19, "O 2p": 15, "Cr 3d": 6, "In 5p": 3, "the rest": 4}}, "ground_state": {"method": "r²SCAN+U", "program": "our DFT code", "energy_above_hull_meV_per_atom": 10, "magnetic_order": "antiferromagnetic"}, "run_times": {"this_property": ["Our DFT code, r²SCAN+U single point with density of states (18 atoms, 108 k-points, 1,014-point k-mesh for the density of states, spin-polarised): 51 s on 16 vCPUs (AMD EPYC)."]}}